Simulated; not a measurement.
{"formula": "La2Ni5C3", "space_group": "P4/mbm", "property": "Bader charges", "method": {"name": "r²SCAN, with Bader's analysis of the density", "program": "our DFT code", "known_error": "In our tests on over 100 crystals, our DFT code's and VASP's mean charges of an element differed by 0.01 e in the median, and by about 0.3 e at most, in perchlorates, where our DFT code's match a calculation with all the electrons."}, "notes": ["Sites are numbered by element in the order of the structure's list, and are given only where an element's atoms differ by 0.05 e or more.", "A Bader charge is not an oxidation state: in a salt it's usually smaller, and in an alloy it also counts how the atoms share the space.", "Our own script averages the atoms' charges, and gives any maximum of the density on a bond between two like atoms of a non-metal or metalloid to those atoms.", "Electrons between the atoms, as in an electride, count as an atom's unless the density has a maximum there."], "structure": {"cell": {"a": 8.266, "c": 4.032}, "sites": [["La", "4g", 0.1627, 0.6627, 0], ["Ni", "2a", 0, 0, 0], ["Ni", "8j", 0.0749, 0.2127, 0.5], ["C", "2b", 0, 0, 0.5], ["C", "4h", 0.4419, 0.9419, 0.5]], "relaxed_in": "r²SCAN", "starting_structure": "a measured one from the Crystallography Open Database"}, "values": {"mean_charges_e": {"La": 1.56, "Ni": -0.06, "C": -0.94}, "charges_of_unlike_sites_e": {"C1": -1.17, "C2": -0.82}, "mean_basin_volumes_Å3": {"La": 20.0, "Ni": 13.5, "C": 10.1}}, "ground_state": {"method": "r²SCAN", "program": "our DFT code", "energy_above_hull_meV_per_atom": 0, "magnetic_order": "none"}, "run_times": {"this_property": ["Our DFT code, r²SCAN single point with Bader charges (20 atoms, 350 k-points): 28 s on 16 vCPUs (AMD EPYC)."]}}